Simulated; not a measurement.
{"formula": "CsCaCdI5", "space_group": "C2/c", "property": "electric field gradients and quadrupole couplings", "method": {"name": "r²SCAN+rVV10", "program": "dft", "known_error": "In our tests on 74 crystals, 83 quadrupole couplings of various elements lay typically 10% from the measured ones, and within 25% four times in five, though small ones can be far off."}, "notes": ["The gradients are for atoms at rest. Vzz is the tensor's principal value of largest size. A coupling is the size of eQVzz/h, for the isotope's tabulated quadrupole moment Q (Stone, IAEA, INDC(NDS)-0833, 2021). A site's number counts its element's sites in the structure's order.", "Spin–orbit coupling is left out, which can move the gradients at and beside I. In our tests it moved some heavy elements' by next to nothing, and Bi's in Bi₂Se₃ by over half.", "The remaining notes are on the crystal's structure and ground state.", "The gap of a halide in r²SCAN+rVV10 is typically 25 to 35% too narrow, by our tests.", "With spin–orbit coupling a gap in r²SCAN+rVV10 is usually too narrow, so it needn't be nearer the real one than the gap without."], "values": {"sites": {"Cs": {"Vzz_1e21_V_per_m2": 5.53, "asymmetry": 0.19, "isotope": "133Cs", "quadrupole_coupling_size_MHz": 0.458, "highest_NQR_line_MHz": 0.098}, "Ca": {"Vzz_1e21_V_per_m2": -2.19, "asymmetry": 0.32, "isotope": "43Ca", "quadrupole_coupling_size_MHz": 2.16, "highest_NQR_line_MHz": 0.458}, "Cd": {"Vzz_1e21_V_per_m2": -3.53, "asymmetry": 0.1}, "I1": {"Vzz_1e21_V_per_m2": 12.0, "asymmetry": 0.48, "Vzz_axis": "along c", "isotope": "127I", "quadrupole_coupling_size_MHz": 199, "highest_NQR_line_MHz": 57.4}, "I2": {"Vzz_1e21_V_per_m2": 31.8, "asymmetry": 0.33, "Vzz_axis": "towards a neighbouring Cd", "isotope": "127I", "quadrupole_coupling_size_MHz": 530, "highest_NQR_line_MHz": 156}, "I3": {"Vzz_1e21_V_per_m2": 32.8, "asymmetry": 0.26, "Vzz_axis": "towards a neighbouring Cd", "isotope": "127I", "quadrupole_coupling_size_MHz": 546, "highest_NQR_line_MHz": 161}}}, "structure": {"cell": {"a": 10.343, "b": 13.68, "c": 11.137, "beta": 112.15}, "sites": [["Cs", "4e", 0, 0.3551, 0.25], ["Ca", "4a", 0, 0, 0], ["Cd", "4e", 0, 0.6845, 0.25], ["I", "4e", 0, 0.0814, 0.25], ["I", "8f", 0.1212, 0.2089, 0.6062], ["I", "8f", 0.1909, 0.4258, 0.9556]], "relaxed_in": "r²SCAN+rVV10", "starting_structure": "a calculated one from the Alexandria database"}, "ground_state": {"method": "r²SCAN+rVV10", "program": "dft", "energy_above_hull_meV_per_atom": 49, "magnetic_order": "none"}, "notes_on_the_results": {"notes": ["By Löwdin's projections, I1's p orbital along the axis of Vzz holds 1.76 electrons, and the two across it 1.85 each on average; I2's p orbital along the axis of Vzz holds 1.73 electrons, and the two across it 1.87 each on average; I3's p orbital along the axis of Vzz holds 1.73 electrons, and the two across it 1.88 each on average. These counts move charge from anions to cations, so they compare only between sites with like neighbours, and to about 0.03 electron. In our tests an imbalance of under 0.2 electron followed the gradient poorly."]}, "run_times": {"this_property": ["r²SCAN+rVV10 single point with electric field gradients (16 atoms, 63 k-points): 12 s on 16 vCPUs (AMD EPYC).", "r²SCAN+rVV10 single point (16 atoms, 63 k-points): 20 s on 16 vCPUs (AMD EPYC).", "Together these used 8.5 vCPU-minutes."]}}